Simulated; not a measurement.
{"formula": "Eu7Cl2F12", "space_group": "P-6", "property": "phonon spectrum", "method": {"name": "harmonic phonons by finite displacements in r²SCAN", "program": "The DFT code for the forces and phonopy 4.13 for the interpolation, with our own scripts for the force constants and sums", "known_error": "In our tests of r²SCAN on magnetic insulators, mostly with a U, the highest optical frequency at Γ, without any longitudinal shift, was typically 1% from the measured one and at worst 35% (17 crystals), and the entropy, which lacks the spins' part, up to 22% too low (4)."}, "notes": ["The force constants are from frozen waves at 4 distinct wavevectors, on a superlattice that is at least 7 Å across.", "The LO–TO splitting is from Born charges and ε∞ found by perturbation theory with PBEsol+U, on the crystal as relaxed in PBEsol+U, with a U of 8.8 eV on Eu, so the longitudinal modes and the highest frequency are less sure than the rest.", "The optical frequencies at Γ are without the shift of the longitudinal modes.", "On a superlattice under 10 Å across the displacements may be off by 5% or more, since it has few of the long waves on which they rest.", "The sums over the modes are given whether or not the crystal survives to each temperature, and leave out anharmonicity, thermal expansion and the spins' part.", "An instability between the calculated wavevectors could be missed, as could a weak one to a uniform strain.", "The Debye temperature is that of a Debye spectrum with the same mean frequency, and can lie far from the usual one, which rests on the sound waves.", "The dispersion's lines are in the reciprocal axes of the conventional cell, and run from Γ up to the wave that doubles the primitive cell. A point with * is interpolated, which is least sure for the lowest branches, and can make a real mode imaginary. At ζ = 0 the longitudinal modes have their shift for that direction. On a superlattice under 10 Å across, a low mode with * can be off by half or more, as one was in our test of HfVGe.", "The remaining notes are on the crystal's structure and ground state.", "r²SCAN can make the volume of a compound of divalent Eu 5% too small.", "r²SCAN puts europium's filled 4f states too high, so the real gap may be much wider than r²SCAN's.", "r²SCAN can choose the wrong magnetic order, or give one to a crystal that really has none."], "caution": "The crystal's structure or ground state is in some doubt; see the notes after the results.", "values": {"has_imaginary_modes": false, "highest_frequency_cm-1": 379, "optical_frequencies_at_gamma_cm-1": [47, 62, 62, 69, 76, 76, 77, 77, 82, 82, 89, 89, 118, 118, 126, 133, 133, 133, 140, 140, 140, 149, 149, 155, 160, 161, 161, 164, 164, 182, 214, 220, 220, 222, 222, 228, 234, 245, 245, 252, 252, 260, 264, 264, 265, 267, 282, 290, 290, 294, 297, 297, 300, 300, 324, 324, 337, 348, 348, 370], "highest_longitudinal_frequency_at_gamma_cm-1": 379, "frequencies_at_zone_boundary_cm-1": {"M": [36, 39, 41, 43, 52, 60, 60, 70, 72, 76, 77, 80, 82, 84, 102, 104, 119, 124, 126, 130, 142, 143, 144, 146, 147, 155, 158, 160, 164, 164, 166, 168, 186, 217, 220, 222, 225, 226, 232, 239, 246, 248, 249, 260, 261, 264, 267, 271, 278, 284, 289, 294, 297, 298, 298, 298, 313, 324, 330, 340, 353, 360, 378], "L": [68, 71, 71, 76, 78, 79, 83, 84, 86, 91, 94, 97, 101, 105, 106, 108, 121, 132, 136, 141, 144, 144, 146, 148, 150, 150, 150, 158, 164, 166, 173, 175, 179, 199, 201, 212, 213, 226, 229, 231, 232, 242, 246, 250, 253, 253, 254, 262, 267, 269, 275, 283, 289, 303, 311, 313, 321, 329, 332, 334, 338, 340, 345], "A": [73, 73, 74, 74, 76, 80, 84, 84, 89, 89, 90, 94, 94, 105, 107, 124, 124, 124, 141, 143, 143, 143, 143, 150, 150, 151, 151, 157, 157, 165, 172, 172, 178, 200, 200, 215, 218, 218, 229, 233, 233, 244, 248, 250, 250, 253, 253, 262, 272, 272, 281, 286, 286, 293, 310, 312, 312, 334, 337, 338, 338, 339, 339]}, "dispersion_cm-1": {"(ζ, 0, 0)": {"ζ = 0": [0, 0, 0, 47, 62, 62, 69, 76, 77, 77, 77, 82, 82, 89, 90, 118, 121, 126, 133, 133, 133, 140, 141, 144, 149, 155, 159, 160, 161, 164, 164, 170, 182, 214, 220, 222, 222, 228, 234, 236, 245, 251, 252, 260, 264, 264, 265, 267, 282, 283, 290, 294, 296, 297, 297, 300, 319, 324, 331, 337, 348, 370, 379], "ζ = 1/4*": [21, 21, 40, 46, 58, 59, 61, 64, 75, 77, 78, 82, 83, 95, 98, 110, 120, 122, 128, 133, 139, 141, 142, 146, 147, 155, 159, 159, 162, 164, 165, 169, 184, 215, 220, 222, 224, 226, 233, 238, 245, 249, 250, 261, 262, 264, 266, 270, 279, 283, 290, 294, 296, 297, 298, 300, 316, 324, 331, 339, 349, 366, 378], "ζ = 1/2": [36, 39, 41, 43, 52, 60, 60, 70, 72, 76, 77, 80, 82, 84, 102, 104, 119, 124, 126, 130, 142, 143, 144, 146, 147, 155, 158, 160, 164, 164, 166, 168, 186, 217, 220, 222, 225, 226, 232, 239, 246, 248, 249, 260, 261, 264, 267, 271, 278, 284, 289, 294, 297, 298, 298, 298, 313, 324, 330, 340, 353, 360, 378]}, "(ζ, ζ, 0)": {"ζ = 0": [0, 0, 0, 47, 62, 62, 69, 76, 77, 77, 77, 82, 82, 89, 90, 118, 121, 126, 133, 133, 133, 140, 141, 144, 149, 155, 159, 160, 161, 164, 164, 170, 182, 214, 220, 222, 222, 228, 234, 236, 245, 251, 252, 260, 264, 264, 265, 267, 282, 283, 290, 294, 296, 297, 297, 300, 319, 324, 331, 337, 348, 370, 379], "ζ = 1/3*": [38, 44, 44, 44, 48, 48, 58, 76, 79, 79, 80, 82, 82, 88, 93, 94, 119, 122, 131, 134, 142, 142, 142, 146, 146, 155, 158, 161, 162, 165, 166, 167, 186, 217, 221, 221, 224, 228, 230, 240, 246, 246, 251, 260, 260, 265, 267, 272, 276, 285, 294, 295, 295, 296, 297, 298, 312, 326, 334, 337, 355, 357, 378], "ζ = 1/2": [36, 39, 41, 43, 52, 60, 60, 70, 72, 76, 77, 80, 82, 84, 102, 104, 119, 124, 126, 130, 142, 143, 144, 146, 147, 155, 158, 160, 164, 164, 166, 168, 186, 217, 220, 222, 225, 226, 232, 239, 246, 248, 249, 260, 261, 264, 267, 271, 278, 284, 289, 294, 297, 298, 298, 298, 313, 324, 330, 340, 353, 360, 378]}, "(0, 0, ζ)": {"ζ = 0": [0, 0, 0, 48, 62, 62, 69, 76, 76, 77, 77, 82, 85, 89, 89, 118, 118, 126, 133, 133, 133, 140, 140, 141, 149, 149, 158, 161, 161, 164, 164, 182, 205, 214, 220, 220, 222, 222, 228, 245, 245, 249, 252, 252, 260, 264, 264, 267, 282, 290, 290, 294, 297, 297, 300, 300, 324, 324, 337, 341, 348, 348, 370], "ζ = 1/4*": [44, 44, 63, 71, 71, 74, 82, 82, 82, 88, 88, 90, 97, 97, 106, 118, 121, 121, 130, 133, 133, 143, 143, 148, 148, 148, 154, 154, 159, 169, 169, 179, 192, 209, 209, 214, 221, 222, 222, 236, 236, 245, 251, 251, 256, 265, 265, 268, 271, 271, 276, 294, 294, 298, 317, 317, 326, 331, 331, 336, 337, 337, 350], "ζ = 1/2": [73, 73, 74, 74, 76, 80, 84, 84, 89, 89, 90, 94, 94, 105, 107, 124, 124, 124, 141, 143, 143, 143, 143, 150, 150, 151, 151, 157, 157, 165, 172, 172, 178, 200, 200, 215, 218, 218, 229, 233, 233, 244, 248, 250, 250, 253, 253, 262, 272, 272, 281, 286, 286, 293, 310, 312, 312, 334, 337, 338, 338, 339, 339]}}, "density_of_states": {"bin_width_cm-1": 20, "percent_of_modes": [0, 1, 3, 8, 9, 5, 6, 12, 7, 1, 5, 7, 8, 7, 5, 5, 7, 3, 1]}, "mean_frequency_cm-1": 192, "mean_frequency_by_element_cm-1": {"Eu": 107, "Cl": 158, "F": 247}, "debye_temperature_of_the_mean_frequency_K": 368, "widest_gap_cm-1": 0, "zero_point_energy_meV_per_atom": 35.6, "vibrational_free_energy_meV_per_atom": {"50 K": 35, "100 K": 32, "200 K": 14, "298 K": -13, "600 K": -140, "1000 K": -367}, "vibrational_entropy_J_per_K_mol_atoms": {"50 K": 3.2, "100 K": 10.2, "200 K": 22.6, "298 K": 31.3, "600 K": 48.0, "1000 K": 60.6}, "isochoric_heat_capacity_J_per_K_mol_atoms": {"50 K": 6.3, "100 K": 14.1, "200 K": 20.9, "298 K": 22.9, "600 K": 24.4, "1000 K": 24.8}, "isochoric_specific_heat_at_298_K_J_per_g_K": 0.354, "mean_on_site_force_constant_N_per_m": {"Eu": 127, "Cl": 55, "F": 74}, "rms_displacement_along_one_axis_at_298_K_Å": {"Eu": 0.089, "Cl": 0.105, "F": 0.109}, "rms_displacement_along_one_axis_at_0_K_Å": {"Eu": 0.036, "Cl": 0.057, "F": 0.064}, "rms_displacement_by_axis_at_298_K_Å": {"Eu": {"c": 0.091, "perpendicular to c": 0.088}, "Cl": {"c": 0.102, "perpendicular to c": 0.107}, "F": {"c": 0.11, "perpendicular to c": 0.109}}}, "structure": {"cell": {"a": 9.98, "c": 3.894}, "sites": [["Eu", "1a", 0, 0, 0], ["Eu", "3j", 0.4104, 0.1119, 0], ["Eu", "3k", 0.1148, 0.7119, 0.5], ["Cl", "1c", "1/3", "2/3", 0], ["Cl", "1f", "2/3", "1/3", 0.5], ["F", "3j", 0.1192, 0.2762, 0], ["F", "3j", 0.4303, 0.3688, 0], ["F", "3k", 0.0479, 0.4353, 0.5], ["F", "3k", 0.2153, 0.1203, 0.5]], "relaxed_in": "r²SCAN", "starting_structure": "a calculated one from the Materials Project"}, "ground_state": {"method": "r²SCAN", "program": "dft", "energy_above_hull_meV_per_atom": 0, "magnetic_order": "ferromagnetic", "kind_of_order_is_decided_in_this_method": false}, "notes_on_the_results": {"notes": ["The zone's boundary is listed only where a wave doubles the cell. The softest mode there has 87% of its kinetic energy on Eu and 12% on F, and moves the atoms mostly along c. Eu moves furthest.", "The spectrum has no gap wider than 6 cm⁻¹.", "The forces are those of its calculated ferromagnetic order at 0 K.", "The remaining notes are on the crystal's structure and ground state.", "The magnetic order is undecided, since the lowest states are too close to rank with confidence.", "The gap depends on the order: in r²SCAN and on the same k-points, another state, with a net moment of 7.0 μB per formula unit, has a gap that is 0.14 eV wider."]}, "run_times": {"this_property": ["r²SCAN single point, 116 runs (spin-polarised): from 75 s (21 atoms, 432 k-points) to 11 min (42 atoms, 216 k-points) on 16 vCPUs (AMD EPYC), summing to 15 h.", "PBEsol+U single point (21 atoms, 54 k-points, spin-polarised): 33 s on 4 vCPUs (AMD EPYC).", "PBEsol+U single point (21 atoms, 160 k-points, spin-polarised): 17 s on 16 vCPUs (AMD EPYC).", "PBEsol+U relaxation (21 atoms, 54 k-points, spin-polarised, 4 steps): 19 s on 16 vCPUs (AMD EPYC).", "PBEsol+U single point with band energies, 2 runs (21 atoms, 160 k-points, spin-polarised): 32 s (bands at 24 k-points) and 52 s (bands at 62 k-points) on 16 vCPUs (AMD EPYC).", "PBEsol+U DFPT permittivity and Born charges with their ground state (21 atoms, 54 k-points, further k-points of its own for the field's response, spin-polarised): 55 s on 16 vCPUs (AMD EPYC).", "phonopy, phonon spectrum and thermal properties from given force constants (21 atoms): 6 s on 4 vCPUs (AMD EPYC).", "phonopy, phonon density of states from given force constants (21 atoms): 4 s on 4 vCPUs (AMD EPYC).", "phonopy, phonon dispersion from given force constants (21 atoms): 2 s on 4 vCPUs (AMD EPYC).", "Together these used 233 vCPU-hours."]}}